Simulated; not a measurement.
{"material": "amorphous Si₆₁Mg₂₃B₁₆ oxynitride with 47% N", "nominal_atomic_percent": {"B": 6.76, "Mg": 9.71, "N": 27.16, "O": 30.62, "Si": 25.76}, "how_its_cells_were_made": "The learned potential PET-MAD-S 1.6 cooled 6 melts of about 98 atoms (starting temperature 3600 to 4300 K) at 100 to 120 K/ps, with its pressure corrected to DFT's, to 45% of their starting temperature, and then to 300 K in a few ps. VASP, in r²SCAN+rVV10 without spin, then relaxed each glass's atoms and volume at 0 K. Springs kept the hot anions from pairing. So fast a quench leaves more disorder than a real glass has, and the composition may really crystallise or unmix.", "caution": "Some of these results are doubtful; see the notes after them.", "cell": "Number 3 of 6. One cell's values scatter about the glass's.", "atoms_in_the_cell": {"B": 6, "Mg": 10, "N": 26, "O": 30, "Si": 25}, "structure": {"method": "A learned potential's quench, last relaxed in r²SCAN+rVV10 by our DFT code.", "cubic_cell_side_angstrom": 10.421, "positions_angstrom": {"B": [[1.34, 8.85, 2.03], [0.25, 1.84, 5.87], [2.91, 2.38, 3.92], [9.12, 1.3, 1.5], [2.68, 9.34, 10.35], [7.51, 4.16, 7.65]], "Mg": [[3.94, 5.99, 7.09], [5.52, 3.08, 6.43], [7.73, 8.78, 10.18], [1.72, 3.09, 1.15], [7.73, 1.48, 8.84], [5.0, 5.54, 0.89], [0.41, 0.62, 10.03], [3.25, 3.79, 9.12], [8.41, 1.97, 4.0], [8.24, 8.86, 3.22]], "N": [[6.25, 9.54, 3.36], [8.72, 5.01, 0.5], [0.96, 7.5, 1.64], [6.53, 6.91, 10.25], [2.09, 5.1, 7.03], [9.29, 8.86, 4.95], [1.38, 4.66, 2.35], [8.51, 7.73, 1.52], [0.12, 1.48, 1.41], [2.04, 8.55, 9.22], [4.04, 9.58, 9.86], [8.03, 3.58, 2.78], [10.01, 6.9, 9.61], [10.0, 6.42, 6.26], [10.06, 1.18, 4.92], [6.68, 9.87, 8.63], [0.8, 9.69, 3.1], [2.05, 9.81, 1.13], [7.72, 5.68, 4.68], [5.03, 7.65, 7.95], [5.6, 1.7, 2.2], [7.45, 7.61, 6.73], [0.92, 2.56, 6.81], [2.34, 1.83, 2.83], [9.91, 9.28, 10.17], [8.31, 0.55, 2.41]], "O": [[6.33, 3.76, 0.58], [5.52, 4.15, 3.56], [10.03, 4.12, 8.74], [5.54, 7.36, 4.78], [4.59, 5.3, 9.02], [1.28, 5.14, 10.4], [2.33, 7.59, 6.44], [3.37, 6.32, 1.27], [1.58, 2.47, 9.44], [2.22, 3.48, 4.73], [7.19, 5.33, 8.27], [6.61, 2.18, 4.88], [5.83, 9.64, 6.04], [5.46, 1.54, 9.89], [6.67, 5.87, 2.17], [9.7, 1.47, 8.6], [3.66, 3.04, 7.17], [3.47, 9.7, 7.2], [8.36, 2.12, 0.48], [10.15, 4.26, 4.65], [3.8, 3.3, 0.57], [1.63, 6.07, 4.57], [4.13, 2.19, 4.52], [6.87, 2.98, 7.9], [6.46, 10.0, 0.74], [1.39, 9.91, 5.68], [10.05, 8.7, 7.52], [8.48, 4.1, 6.65], [5.57, 5.27, 6.26], [3.71, 9.15, 4.61]], "Si": [[6.31, 8.8, 7.34], [5.93, 6.24, 8.86], [1.3, 6.31, 6.15], [1.83, 5.99, 1.4], [7.68, 6.38, 0.95], [6.54, 6.46, 5.68], [2.31, 3.55, 6.46], [5.35, 8.99, 4.6], [5.22, 2.55, 0.75], [5.53, 2.51, 3.72], [5.54, 10.32, 9.84], [9.11, 5.13, 5.56], [7.95, 3.59, 1.11], [7.05, 4.79, 3.36], [0.1, 9.93, 4.66], [2.73, 9.11, 5.88], [6.61, 0.28, 2.24], [1.16, 4.66, 3.93], [1.38, 0.64, 2.23], [0.28, 8.34, 8.96], [3.63, 8.68, 8.46], [9.15, 7.95, 6.34], [0.3, 2.69, 8.43], [9.98, 7.84, 0.72], [10.11, 5.25, 9.89]]}}, "density": {"method": "The volume that VASP's r²SCAN+rVV10 gave after the learned potential's quench.", "known_error": "It was 4% from the measured density (root mean square) in 45 oxide glasses and dense films.", "g_per_cm3": 2.72}, "thermal_conductivity": {"method": "Calculated by the harmonic theory of Allen and Feldman, in r²SCAN+rVV10 without spin, by our plane-wave PAW DFT code. That relaxed the cell's atoms again at its volume, to 0.003 eV/Å, and found its force constants by perturbation theory, at 500 eV and Γ. They were interpolated to 4×4×4 wavevectors, with the long-ranged forces of the Born charges. A mode's diffusivity sums its couplings to the others by the heat flux, and we gave that sum's delta function a Gaussian's standard deviation of 1.7 meV, which is four spacings of the lower half of the modes. The modes have Bose–Einstein statistics, and the structure is frozen at every temperature. Anharmonicity, the long free paths of sound waves, any electrons' heat and a film's interfaces are left out.", "known_error": "It usually reads low, and it failed its check on films. For about 55 bulk oxide glasses at room temperature, it gave a median 0.8 of the measured value, and 0.65 to 1.1 for eight in ten. About a quarter of those were measured as diffusivities, which we multiplied by our own heat capacities. For 19 oxide and nitride films the median was 0.8 too, but that range was 0.5 to 1.6, and it predicted the changes between one laboratory's films no better than assuming none. In–Zn and In–Ga–Zn oxides read 0.45 to 0.75, and no oxide of Hf or Zr could be checked. Other temperatures are nearly unchecked, and the cold values can be much lower still, as Si₃N₄'s was at 100 K.", "at_300_k_w_per_m_k": 1.05, "along_x_y_and_z_at_300_k_w_per_m_k": [1.15, 0.914, 1.08], "by_temperature_w_per_m_k": {"100 K": 0.444, "150 K": 0.672, "200 K": 0.838, "250 K": 0.958, "300 K": 1.05, "400 K": 1.17, "500 K": 1.24, "600 K": 1.29}}, "dielectric_response": {"method": "Perturbation theory in r²SCAN+rVV10 by our DFT code, on a shifted 2×2×2 mesh, with the ions' part from the harmonic modes at Γ. One soft mode can dominate that part in a cell.", "known_error": "These weren't themselves checked against measurements. In 356 oxide cells both constants were a median 2% above those of a method in VASP, whose static constant erred by about 25% against measured oxides. That one was 1.6 to 1.8 times too high for five of nine films with much La or Zr, and only 0.4 to 0.6 of the four highest measured constants, those of Nb₂O₅, SrTa₂O₆, LaLuO₃ and a bismuth borate.", "electronic_dielectric_constant": 3.1, "static_dielectric_constant": 7.6, "mean_born_charges_e": {"B": 2.11, "Mg": 2.08, "N": -2.19, "O": -1.84, "Si": 3.15}}, "notes_on_the_results": {"caution": ["In this cell, as last relaxed in r²SCAN+rVV10 by our DFT code, boron has only two neighbours within 2 Å at 1 of 6 sites. The learned potential's fast quench often leaves such atoms, which a real glass needn't have. In r²SCAN+rVV10, cells with them typically have a harmonic mode at 1,800 to 2,100 cm⁻¹, which cells without them lack."]}, "run_times": ["r²SCAN+rVV10 relaxation, perturbation theory with a field and Allen–Feldman sums in our DFT code (97 atoms): 373 s on 16 vCPUs (AMD EPYC)."]}